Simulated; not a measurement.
{"formula": "Sr2SnO4", "space_group": "I4/mmm", "property": "shifts of the vibrations at Γ with pressure", "method": {"name": "harmonic modes at Γ, from force constants by perturbation theory in r²SCAN, in cells with 2% less and more volume, with the shape and atoms relaxed", "program": "The DFT code, with our own scripts for the modes and their slopes", "known_error": "In our tests on 14 insulators without moments, half of 62 measured slopes, all under 10 cm⁻¹ per GPa, were met within 0.4, and nine in ten within 1.1."}, "notes": ["A Grüneisen parameter is −d ln ν/d ln V, and a slope is that times the frequency over the bulk modulus, both at zero pressure and 0 K.", "In our tests, two codes' Grüneisen parameters differed by up to 0.15 for lines above 170 cm⁻¹, and mostly by up to 0.4 for those from 90 to 150, and none under 90 was compared. For a line near 90 cm⁻¹ that pressure softens fast, they were −5.9 and −4.4.", "Polar modes are taken at their transverse frequencies.", "Wavevectors q are in the reciprocal axes of the conventional cell.", "The values leave out spin–orbit coupling.", "The remaining notes are on the crystal's structure and ground state.", "The gap in r²SCAN is typically 20 to 30% too narrow, by our tests."], "caution": "Some of these results are doubtful; see the notes after them.", "values": {"highest_mode_slope_cm-1_per_GPa": 12.2, "highest_mode_gruneisen_parameter": 2.16, "least_gruneisen_parameter_of_modes_from_50_cm-1": 0.14, "modes": [{"frequency_cm-1": 91, "symmetry": "Eg", "allowed_in": "Raman", "gruneisen_parameter": 4.2, "slope_cm-1_per_GPa": 3.0, "kinetic_energy_and_motion": "Sr 96%"}, {"frequency_cm-1": 101, "symmetry": "Eu", "allowed_in": "infrared", "gruneisen_parameter": 3.9, "slope_cm-1_per_GPa": 3.1, "kinetic_energy_and_motion": "Sr 45%, O 36%, Sn 18%"}, {"frequency_cm-1": 182, "symmetry": "A2u", "allowed_in": "infrared", "gruneisen_parameter": 2.67, "slope_cm-1_per_GPa": 3.9, "kinetic_energy_and_motion": "Sr 50%, Sn 31%, O 19%"}, {"frequency_cm-1": 202, "symmetry": "Eu", "allowed_in": "infrared", "gruneisen_parameter": 1.15, "slope_cm-1_per_GPa": 1.8, "kinetic_energy_and_motion": "O 80%"}, {"frequency_cm-1": 207, "symmetry": "A1g", "allowed_in": "Raman", "gruneisen_parameter": 1.74, "slope_cm-1_per_GPa": 2.9, "kinetic_energy_and_motion": "Sr 100%"}, {"frequency_cm-1": 236, "symmetry": "Eg", "allowed_in": "Raman", "gruneisen_parameter": 0.56, "slope_cm-1_per_GPa": 1.1, "kinetic_energy_and_motion": "O 96%"}, {"frequency_cm-1": 248, "symmetry": "B2u", "allowed_in": "neither Raman nor infrared", "gruneisen_parameter": 0.51, "slope_cm-1_per_GPa": 1.0, "kinetic_energy_and_motion": "O 100%"}, {"frequency_cm-1": 258, "symmetry": "Eu", "allowed_in": "infrared", "gruneisen_parameter": 0.83, "slope_cm-1_per_GPa": 1.7, "kinetic_energy_and_motion": "O 71%, Sn 29%"}, {"frequency_cm-1": 329, "symmetry": "A2u", "allowed_in": "infrared", "gruneisen_parameter": 0.14, "slope_cm-1_per_GPa": 0.4, "kinetic_energy_and_motion": "O 68%, Sn 32%"}, {"frequency_cm-1": 555, "symmetry": "A2u", "allowed_in": "infrared", "gruneisen_parameter": 1.33, "slope_cm-1_per_GPa": 5.9, "kinetic_energy_and_motion": "O 95%; stretches Sn–O"}, {"frequency_cm-1": 583, "symmetry": "A1g", "allowed_in": "Raman", "gruneisen_parameter": 1.13, "slope_cm-1_per_GPa": 5.2, "kinetic_energy_and_motion": "O 100%; stretches Sn–O"}, {"frequency_cm-1": 712, "symmetry": "Eu", "allowed_in": "infrared", "gruneisen_parameter": 2.16, "slope_cm-1_per_GPa": 12.2, "kinetic_energy_and_motion": "O 94%; stretches Sn–O"}], "bulk_modulus_GPa": 126, "percent_change_of_axes_for_1_percent_of_volume": {"a": 0.36, "c": 0.27}}, "measured": ["Measured: bulk modulus 122 GPa (powder, synchrotron XRD in a diamond anvil cell)."], "structure": {"cell": {"a": 4.057, "c": 12.622}, "sites": [["Sr", "4e", 0, 0, 0.3537], ["Sn", "2a", 0, 0, 0], ["O", "4c", 0, 0.5, 0], ["O", "4e", 0, 0, 0.1633]], "relaxed_in": "r²SCAN", "starting_structure": "a calculated one from the Materials Project"}, "ground_state": {"method": "r²SCAN", "program": "dft", "energy_above_hull_meV_per_atom": 6, "magnetic_order": "none"}, "notes_on_the_results": {"notes": ["Its harmonic spectrum, by frozen waves, has a mode of 95i cm⁻¹ at q = (1/2, 1/2, 0), so the crystal may distort at 0 K, and all of this is for the undistorted structure.", "The remaining notes are on the crystal's structure and ground state.", "The crystal lies 6 meV per atom above another structure of this formula, one from the Materials Project in space group P4_2/ncm."]}, "run_times": {"this_property": ["r²SCAN relaxation in a fixed cell, 5 runs (7 atoms, 400 k-points): from 5 s (2 steps) to 23 s (5 steps) on 4 vCPUs, summing to 52 s.", "r²SCAN DFPT Γ-point phonons with their ground state, 3 runs (7 atoms, 100 k-points): 20 to 21 s each on 4 vCPUs (Intel Xeon), summing to 62 s.", "Together these used 7.6 vCPU-minutes."]}}